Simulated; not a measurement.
{"formula": "Mg6Ag5Au", "space_group": "Cmmm", "property": "plasma frequency and Fermi velocity", "method": {"name": "r²SCAN", "program": "The DFT code and BoltzTraP2 26.3.1", "known_error": "In our tests on 28 metals, its plasma frequencies missed the measured ones by 13% in the median and were mostly too high, most of all in the magnets Fe and FeSn, at 1.7 and 2.6 times the measured."}, "notes": ["BoltzTraP2 interpolated the bands from 2940 irreducible k-points. The sums over the Fermi surface are at 300 K, without spin–orbit coupling. The plasma frequency is Drude's, unscreened. All electrons are taken to have one mean free path λ, which isn't calculated. Correlations that make electrons heavier are left out."], "values": {"plasma_frequency_eV": 7.7, "rms_fermi_velocity_1e5_m_per_s": 12.3, "resistivity_times_mean_free_path_1e-16_ohm_m2": 10.5, "lowest_plasma_frequency_eV": 7.61, "highest_plasma_frequency_eV": 7.89, "resistivity_times_mean_free_path_along_best_axis_1e-16_ohm_m2": 10.1, "resistivity_times_mean_free_path_along_worst_axis_1e-16_ohm_m2": 10.8}, "structure": {"cell": {"a": 4.691, "b": 14.084, "c": 6.508}, "sites": [["Mg", "4k", 0, 0, 0.2555], ["Mg", "8n", 0, 0.3358, 0.251], ["Ag", "2b", 0.5, 0, 0], ["Ag", "4i", 0, 0.1666, 0], ["Ag", "4j", 0, 0.1711, 0.5], ["Au", "2c", 0.5, 0, 0.5]], "relaxed_in": "r²SCAN", "starting_structure": "a calculated one from the Alexandria database"}, "ground_state": {"method": "r²SCAN", "program": "dft", "energy_above_hull_meV_per_atom": 0, "magnetic_order": "none"}, "notes_on_the_results": {"notes": ["The plasma frequency is 7.89 eV along a, 7.61 along c and 7.61 along b, with a root mean square of 7.70. On their own k-mesh, these sums have 0.27 states per eV and atom at the Fermi level.", "The resistivity times λ is 10.1 × 10⁻¹⁶ Ω m² along a, 10.7 along c and 10.8 along b, with a harmonic mean of 10.5."]}, "run_times": {"this_property": ["r²SCAN single point with band energies, 12 runs (12 atoms, 192 k-points): from 10 s (bands at 72 k-points) to 35 s (bands at 980 k-points) on 16 vCPUs (AMD EPYC), summing to 4.0 min.", "BoltzTraP2, band interpolation and Boltzmann transport, 5 runs (12 atoms, 8 bands): from 17 s (72 irreducible k-points) to 66 s (2,940 irreducible k-points) on 4 vCPUs, summing to 2.4 min.", "Together these used 73 vCPU-minutes."]}}